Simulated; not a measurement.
{"formula": "BaLa2ScO5", "space_group": "Immm", "property": "a calculation that gave no result", "of": {"calculation": "magnetocrystalline anisotropy", "settings": {"functional": "r2SCAN", "self-consistent": false}}, "method": {"name": "magnetocrystalline anisotropy, for the crystal as relaxed in r²SCAN", "program": "dft"}, "notes": ["The remaining notes are on the crystal's structure and ground state.", "Without a U, r²SCAN can turn an insulating oxide or halide with moments into a metal.", "r²SCAN can give a metal moments that are too large, or that the real one lacks, and can choose the wrong order."], "caution": "The crystal's structure or ground state is in some doubt; see the notes after the results.", "structure": {"cell": {"a": 4.046, "b": 6.094, "c": 11.81}, "sites": [["Ba", "2a", 0, 0, 0], ["La", "4j", 0.5, 0, 0.2842], ["Sc", "2c", 0.5, 0.5, 0], ["O", "2d", 0.5, 0, 0.5], ["O", "8l", 0, 0.2325, 0.3634]], "relaxed_in": "r²SCAN", "starting_structure": "a calculated one from the Alexandria database"}, "ground_state": {"method": "r²SCAN", "program": "dft", "energy_above_hull_meV_per_atom": 58, "magnetic_order": "ferromagnetic", "kind_of_order_is_decided_in_this_method": false}, "notes_on_the_results": {"notes": ["The anisotropy is not settled, since the spins' response to spin–orbit coupling could not be solved.", "The remaining notes are on the crystal's structure and ground state.", "The magnetic order is undecided, since no order with opposed spins was tried."]}, "run_times": {"this_calculation": ["r²SCAN single point with force-theorem magnetic anisotropy, stopped by an error (9 atoms, 324 k-points, spin-polarised): 33 s on 16 vCPUs (Intel Xeon)."]}}